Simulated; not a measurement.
{"pair": "N–Ba", "atomic_numbers": [7, 56], "series": ["Short-range repulsion between N and another atom", "Short-range repulsion between Ba and another atom"], "about": "The energy of two neutral atoms as they're pushed together, over that of the separate atoms in the same method. It sets how an ion scatters and slows in plasma etching, sputtering and implantation. Each value is that of the lowest electronic state found with the nuclei at rest. A real collision can be too fast to stay in that state, and can eject electrons, and in a solid the neighbours change the last few eV.", "method": "All-electron calculations in PySCF, spin-unrestricted, with scalar relativity (spin-free X2C), Gaussian nuclei, density fitting and no spin–orbit coupling. The basis is Dyall's uncontracted all-electron triple-zeta one, to which we added even-tempered diffuse functions, and d and f functions in its gaps. It has no counterpoise correction. Of the functionals, r²SCAN is the main one, and only ωB97M-V has a term for dispersion.", "search": "At each distance r²SCAN searched the spins and the numbers of filled σ, π, δ and φ orbitals, in the like double-zeta basis, with real orbitals and the symmetry C2v. It moved one electron at a time, tried the neighbouring distances' configurations and orbitals, and tried opposite spins on the two atoms. The other methods ranked up to twelve of its configurations within 2 eV of its lowest, in that basis. Its own lowest few and each of theirs were then run in the triple-zeta basis, where each method gives its lowest. They all start from r²SCAN's orbitals, so they can miss a state that it puts higher or lacks, as where Hartree–Fock would part the two spins further, or slide into another of the same symmetry. No solution's stability was tested, so one may be a saddle point, and too high. For each free atom, up to eight within 2 eV were run in every method. A d-block atom was also run from every high-spin filling of its s and d orbitals, and of their hybrids. Under about 100 eV, Hartree–Fock then made a like search of its own for the pair, and gives the lower of its two results. MP2 and CCSD(T) weren't run on that search's states.", "correlated_methods": "CCSD(T) is unrestricted MP2 in the triple-zeta basis, plus the difference between CCSD(T) and MP2 in the double-zeta one, without its highest empty orbitals. For the pair it's the lowest over the configurations that are lowest in r²SCAN, ωB97M-V or MP2. A run with an amplitude over 0.6 has broken down, and isn't counted, for the pair or for an atom. CCSD(T) also needs the same Hartree–Fock determinant in both bases. So under 100 eV it isn't given where a jump in the difference between their MP2 correlation energies suggests otherwise, as at about 0.2% of points. MP2 and CCSD(T) correlate the outer 35 of the 63 electrons, and are given only at distances where a gap still lies between those and the rest. In MP2 tests of four heavy pairs that freeze shallow shells, that raised the repulsion by up to 4% at 20 to 110 eV, and by up to 16% at a few eV.", "formulas": "ZBL, Kr–C and Molière aren't calculations of this pair. They're the general screened Coulomb formulas that simulators of sputtering and implantation use, with the last two on Firsov's screening length, as in SDTrimSP's manual (Mutzke et al., report IPP 2019-02).", "numerical_checks": "A sample of 89 pairs was searched again, about twice as widely. Atoms with open d shells are the hardest to search, and there is one such atom in 39 of those pairs, and two in 14. Of the sample's 1845 distances, the second search was over 0.05 eV lower at 5 (at worst by 0.08 eV, for Mg–La at 2.2 Å, or 4% of its energy of 2.11 eV), and the first at 4 (at worst by 0.12 eV, for Br–Zr at 2 Å, or 7.1% of its energy of -1.67 eV). At 24 test geometries of 12 pairs, a much finer grid, exact integrals on the same density, and dropping fewer nearly dependent functions each moved r²SCAN's repulsion by at most 0.004 eV, and at most 0.7%.", "lab_check": "This sort of pair hasn't been checked against measurements, which we have only for pairs of noble gases. Pairs of noble gases missed our check against 26 curves of 14 pairs, which were fitted to the scattering of fast beams between 1954 and 1974, and mostly come from one review (Leonas, Sov. Phys. Usp. 15, 266 (1973)). At the middles of those curves, from 0.4 to 78 eV, r²SCAN's closest approach is off by a mean 5.4% (the mark was 5%, the signed mean is +3.7% and the worst 13%), CCSD(T)'s by 5.4% and the ZBL formula's by 9.7%. In its changes between pairs, of a mean 0.61 Å, r²SCAN is off by 21% (the mark was a third), with the right sign in 219 of the 222 over 0.1 Å.", "doubts": ["Some of these results are doubtful; see the notes after them."], "free_atoms_in_r²SCAN": {"N": {"spin": 3, "highest_filled_level_eV": -8.89}, "Ba": {"spin": 0, "highest_filled_level_eV": -3.21}}, "energies_eV": [{"distance_Å": 0.2, "r²SCAN": 7168.2, "LDA": 7155.3, "PBE0": 7167.0, "ωB97M-V": 7170.0, "Hartree–Fock": 7183.9, "MP2": 7174.1, "CCSD(T)": 7175.6, "ZBL": 7271.8, "Kr–C": 7042.6, "Molière": 6834.5}, {"distance_Å": 0.25, "r²SCAN": 4416.6, "LDA": 4405.7, "PBE0": 4416.1, "ωB97M-V": 4418.3, "Hartree–Fock": 4430.4, "MP2": 4421.0, "CCSD(T)": 4422.5, "ZBL": 4514.0, "Kr–C": 4395.7, "Molière": 4354.7}, {"distance_Å": 0.3, "r²SCAN": 2913.8, "LDA": 2904.0, "PBE0": 2913.4, "ωB97M-V": 2915.3, "Hartree–Fock": 2926.3, "MP2": 2917.6, "CCSD(T)": 2918.2, "ZBL": 2963.6, "Kr–C": 2903.1, "Molière": 2962.8}, {"distance_Å": 0.35, "r²SCAN": 2030.0, "LDA": 2020.9, "PBE0": 2030.0, "ωB97M-V": 2032.0, "Hartree–Fock": 2042.3, "MP2": 2034.4, "CCSD(T)": 2035.1, "ZBL": 2028.2, "Kr–C": 1995.5, "Molière": 2110.3}, {"distance_Å": 0.4, "r²SCAN": 1459.0, "LDA": 1450.9, "PBE0": 1458.8, "ωB97M-V": 1460.8, "Hartree–Fock": 1470.4, "MP2": 1462.9, "CCSD(T)": 1463.7, "ZBL": 1433.9, "Kr–C": 1413.8, "Molière": 1553.1}, {"distance_Å": 0.45, "r²SCAN": 1062.3, "LDA": 1055.1, "PBE0": 1062.2, "ωB97M-V": 1064.1, "Hartree–Fock": 1073.3, "MP2": 1066.2, "CCSD(T)": 1066.9, "ZBL": 1040.6, "Kr–C": 1026.2, "Molière": 1170.6}, {"distance_Å": 0.5, "r²SCAN": 783.0, "LDA": 776.6, "PBE0": 783.0, "ωB97M-V": 784.6, "Hartree–Fock": 793.3, "MP2": 786.6, "CCSD(T)": 787.3, "ZBL": 771.6, "Kr–C": 759.9, "Molière": 898.1}, {"distance_Å": 0.6, "r²SCAN": 447.1, "LDA": 441.9, "PBE0": 447.3, "ωB97M-V": 448.5, "Hartree–Fock": 456.3, "MP2": 450.2, "CCSD(T)": 450.9, "ZBL": 446.5, "Kr–C": 437.3, "Molière": 548.9}, {"distance_Å": 0.7, "r²SCAN": 272.0, "LDA": 267.6, "PBE0": 272.2, "ωB97M-V": 273.3, "Hartree–Fock": 280.4, "MP2": 274.6, "CCSD(T)": 275.3, "ZBL": 272.1, "Kr–C": 264.7, "Molière": 347.2}, {"distance_Å": 0.8, "r²SCAN": 171.0, "LDA": 167.4, "PBE0": 171.3, "ωB97M-V": 172.3, "Hartree–Fock": 178.8, "MP2": 173.2, "CCSD(T)": 174.0, "ZBL": 172.4, "Kr–C": 166.6, "Molière": 224.7}, {"distance_Å": 0.9, "r²SCAN": 106.5, "LDA": 103.6, "PBE0": 106.8, "ωB97M-V": 107.6, "Hartree–Fock": 113.2, "MP2": 108.4, "CCSD(T)": 109.0, "ZBL": 112.5, "Kr–C": 108.0, "Molière": 147.9}, {"distance_Å": 1.0, "r²SCAN": 64.47, "LDA": 62.17, "PBE0": 64.74, "ωB97M-V": 65.42, "Hartree–Fock": 70.17, "MP2": 66.15, "CCSD(T)": 66.62, "ZBL": 75.15, "Kr–C": 71.63, "Molière": 98.61}, {"distance_Å": 1.1, "r²SCAN": 37.76, "LDA": 35.9, "PBE0": 37.99, "ωB97M-V": 38.56, "Hartree–Fock": 42.87, "MP2": 39.23, "CCSD(T)": 39.61, "ZBL": 51.24, "Kr–C": 48.37, "Molière": 66.42}, {"distance_Å": 1.2, "r²SCAN": 21.16, "LDA": 19.61, "PBE0": 21.37, "ωB97M-V": 21.85, "Hartree–Fock": 25.88, "MP2": 22.45, "CCSD(T)": 22.8, "ZBL": 35.56, "Kr–C": 33.12, "Molière": 45.11}, {"distance_Å": 1.3, "r²SCAN": 11.06, "LDA": 9.736, "PBE0": 11.27, "ωB97M-V": 11.71, "Hartree–Fock": 15.56, "MP2": 12.23, "CCSD(T)": 12.57, "ZBL": 25.06, "Kr–C": 22.93, "Molière": 30.85}, {"distance_Å": 1.4, "r²SCAN": 4.993, "LDA": 3.825, "PBE0": 5.223, "ωB97M-V": 5.638, "Hartree–Fock": 9.405, "MP2": 6.075, "CCSD(T)": 6.43, "ZBL": 17.92, "Kr–C": 16.02, "Molière": 21.23}, {"distance_Å": 1.5, "r²SCAN": 1.377, "LDA": 0.319, "PBE0": 1.628, "ωB97M-V": 2.025, "Hartree–Fock": 5.747, "MP2": 2.385, "CCSD(T)": 2.755, "ZBL": 12.98, "Kr–C": 11.27, "Molière": 14.68}, {"distance_Å": 1.6, "r²SCAN": -0.768, "LDA": -1.739, "PBE0": -0.501, "ωB97M-V": -0.121, "Hartree–Fock": 3.531, "MP2": 0.198, "CCSD(T)": 0.551, "ZBL": 9.52, "Kr–C": 7.975, "Molière": 10.2}, {"distance_Å": 1.8, "r²SCAN": -2.736, "LDA": -3.554, "PBE0": -2.435, "ωB97M-V": -2.093, "Hartree–Fock": 1.319, "MP2": -1.814, "CCSD(T)": -1.546, "ZBL": 5.29, "Kr–C": 4.051, "Molière": 4.978}], "closest_approach": {"about": "The turning point of a head-on collision with that energy in the centre-of-mass frame, by interpolating each method's energies.", "values": [{"energy_eV": 1, "distance_Å": {"r²SCAN": 1.514, "LDA": 1.476, "PBE0": 1.524, "ωB97M-V": 1.541, "MP2": 1.557, "CCSD(T)": 1.575, "ZBL": 2.445, "Kr–C": 2.226, "Molière": 2.26}, "formulas'_errors_in_%_of_r²SCAN's_distance": {"ZBL": 61.5, "Kr–C": 47.0, "Molière": 49.2}, "of_the_methods_but_Hartree–Fock": {"spread_in_%_of_r²SCAN's_distance": 6.5, "against_ZBL": "all stop the atoms closer together"}}, {"energy_eV": 3, "distance_Å": {"r²SCAN": 1.449, "LDA": 1.419, "PBE0": 1.455, "ωB97M-V": 1.467, "Hartree–Fock": 1.633, "MP2": 1.479, "CCSD(T)": 1.491, "ZBL": 2.007, "Kr–C": 1.89, "Molière": 1.943}, "formulas'_errors_in_%_of_r²SCAN's_distance": {"ZBL": 38.5, "Kr–C": 30.5, "Molière": 34.2}, "of_the_methods_but_Hartree–Fock": {"spread_in_%_of_r²SCAN's_distance": 5.0, "against_ZBL": "all stop the atoms closer together"}}, {"energy_eV": 10, "distance_Å": {"r²SCAN": 1.314, "LDA": 1.297, "PBE0": 1.317, "ωB97M-V": 1.323, "Hartree–Fock": 1.388, "MP2": 1.331, "CCSD(T)": 1.336, "ZBL": 1.584, "Kr–C": 1.534, "Molière": 1.605}, "formulas'_errors_in_%_of_r²SCAN's_distance": {"ZBL": 20.5, "Kr–C": 16.8, "Molière": 22.2}, "of_the_methods_but_Hartree–Fock": {"spread_in_%_of_r²SCAN's_distance": 3.0, "against_ZBL": "all stop the atoms closer together"}}, {"energy_eV": 30, "distance_Å": {"r²SCAN": 1.141, "LDA": 1.131, "PBE0": 1.142, "ωB97M-V": 1.145, "Hartree–Fock": 1.171, "MP2": 1.149, "CCSD(T)": 1.151, "ZBL": 1.248, "Kr–C": 1.227, "Molière": 1.307}, "formulas'_errors_in_%_of_r²SCAN's_distance": {"ZBL": 9.4, "Kr–C": 7.5, "Molière": 14.6}, "of_the_methods_but_Hartree–Fock": {"spread_in_%_of_r²SCAN's_distance": 1.8, "against_ZBL": "all stop the atoms closer together"}}, {"energy_eV": 100, "distance_Å": {"r²SCAN": 0.913, "LDA": 0.907, "PBE0": 0.914, "ωB97M-V": 0.915, "Hartree–Fock": 0.926, "MP2": 0.917, "CCSD(T)": 0.918, "ZBL": 0.929, "Kr–C": 0.918, "Molière": 0.996}, "formulas'_errors_in_%_of_r²SCAN's_distance": {"ZBL": 1.7, "Kr–C": 0.6, "Molière": 9.2}, "of_the_methods_but_Hartree–Fock": {"spread_in_%_of_r²SCAN's_distance": 1.2, "against_ZBL": "all stop the atoms closer together"}}, {"energy_eV": 300, "distance_Å": {"r²SCAN": 0.68, "LDA": 0.676, "PBE0": 0.68, "ωB97M-V": 0.681, "Hartree–Fock": 0.686, "MP2": 0.681, "CCSD(T)": 0.682, "ZBL": 0.68, "Kr–C": 0.674, "Molière": 0.733}, "formulas'_errors_in_%_of_r²SCAN's_distance": {"ZBL": 0.0, "Kr–C": -0.8, "Molière": 7.9}, "of_the_methods_but_Hartree–Fock": {"spread_in_%_of_r²SCAN's_distance": 0.8, "against_ZBL": "they disagree on the sign"}}, {"energy_eV": 1000, "distance_Å": {"r²SCAN": 0.4598, "LDA": 0.4586, "PBE0": 0.4597, "ωB97M-V": 0.46, "Hartree–Fock": 0.4615, "MP2": 0.4604, "CCSD(T)": 0.4605, "ZBL": 0.4565, "Kr–C": 0.4542, "Molière": 0.4794}, "formulas'_errors_in_%_of_r²SCAN's_distance": {"ZBL": -0.7, "Kr–C": -1.2, "Molière": 4.3}, "of_the_methods_but_Hartree–Fock": {"spread_in_%_of_r²SCAN's_distance": 0.4, "against_ZBL": "all stop the atoms farther apart"}}, {"energy_eV": 3000, "distance_Å": {"r²SCAN": 0.2962, "LDA": 0.2958, "PBE0": 0.2962, "ωB97M-V": 0.2963, "Hartree–Fock": 0.2968, "MP2": 0.2964, "CCSD(T)": 0.2964, "ZBL": 0.2985, "Kr–C": 0.2958, "Molière": 0.2983}, "formulas'_errors_in_%_of_r²SCAN's_distance": {"ZBL": 0.8, "Kr–C": -0.1, "Molière": 0.7}, "of_the_methods_but_Hartree–Fock": {"spread_in_%_of_r²SCAN's_distance": 0.2, "against_ZBL": "all stop the atoms closer together"}}]}, "momentum_transfer_cross_section": {"about": "The classical scattering integral of 1 − cos θ over the impact area, at that energy in the centre-of-mass frame, by our own quadrature. A calculated curve counts only where it's positive, so the pair's attraction is left out. The nuclear stopping is the energy that the moving atom loses to one at rest, integrated over the impact area, and so is that area times half its loss in a head-on collision. It's for the elements' mean masses, and leaves out electronic stopping.", "values": [{"energy_eV": 100, "area_Å²": {"r²SCAN": 3.06, "LDA": 3.03, "PBE0": 3.07, "ωB97M-V": 3.08, "MP2": 3.09, "CCSD(T)": 3.1, "ZBL": 3.26, "Kr–C": 3.19, "Molière": 3.72}, "formulas'_errors_in_%_of_r²SCAN's_area": {"ZBL": 6.5, "Kr–C": 4.1, "Molière": 21.3}, "nuclear_stopping": {"N on Ba": {"energy_in_the_laboratory_eV": 110, "eV_Å²": {"r²SCAN": 56.7, "ZBL": 60.4}}, "Ba on N": {"energy_in_the_laboratory_eV": 1080, "eV_Å²": {"r²SCAN": 556.0, "ZBL": 592.0}}}}, {"energy_eV": 300, "area_Å²": {"r²SCAN": 1.83, "LDA": 1.81, "PBE0": 1.83, "ωB97M-V": 1.83, "MP2": 1.84, "CCSD(T)": 1.84, "ZBL": 1.81, "Kr–C": 1.78, "Molière": 2.12}, "formulas'_errors_in_%_of_r²SCAN's_area": {"ZBL": -0.8, "Kr–C": -2.4, "Molière": 15.8}, "nuclear_stopping": {"N on Ba": {"energy_in_the_laboratory_eV": 331, "eV_Å²": {"r²SCAN": 101.0, "ZBL": 101.0}}, "Ba on N": {"energy_in_the_laboratory_eV": 3241, "eV_Å²": {"r²SCAN": 995.0, "ZBL": 987.0}}}}, {"energy_eV": 1000, "area_Å²": {"r²SCAN": 0.872, "LDA": 0.867, "PBE0": 0.872, "ωB97M-V": 0.874, "MP2": 0.875, "CCSD(T)": 0.876, "ZBL": 0.86, "Kr–C": 0.85, "Molière": 0.98}, "formulas'_errors_in_%_of_r²SCAN's_area": {"ZBL": -1.4, "Kr–C": -2.5, "Molière": 12.3}, "nuclear_stopping": {"N on Ba": {"energy_in_the_laboratory_eV": 1102, "eV_Å²": {"r²SCAN": 161.0, "ZBL": 159.0}}, "Ba on N": {"energy_in_the_laboratory_eV": 10804, "eV_Å²": {"r²SCAN": 1580.0, "ZBL": 1560.0}}}}, {"energy_eV": 3000, "area_Å²": {"r²SCAN": 0.392, "LDA": 0.391, "PBE0": 0.392, "ωB97M-V": 0.393, "MP2": 0.393, "CCSD(T)": 0.393, "ZBL": 0.39, "Kr–C": 0.385, "Molière": 0.411}, "formulas'_errors_in_%_of_r²SCAN's_area": {"ZBL": -0.7, "Kr–C": -1.9, "Molière": 4.7}, "nuclear_stopping": {"N on Ba": {"energy_in_the_laboratory_eV": 3306, "eV_Å²": {"r²SCAN": 218.0, "ZBL": 217.0}}, "Ba on N": {"energy_in_the_laboratory_eV": 32413, "eV_Å²": {"r²SCAN": 2140.0, "ZBL": 2120.0}}}}]}, "electronic_states": {"about": "In r²SCAN. The screening is the energy as a share of the bare nuclei's repulsion. The spin is the excess of electrons with one spin over those with the other, or 2S. Where S² is well over S(S + 1), the determinant mixes several spin states, and its spin needn't be the true ground state's. Other methods' spins are given where their lowest configuration's differs. A dipole is positive if the second atom's end is. The next configuration's energy is over the lowest's, and is given only where one that was run lies within 1 eV. It has to differ in its numbers of σ, π, δ or φ electrons, or of doubly filled orbitals.", "values": [{"distance_Å": 0.2, "screening": 0.254, "electrons": "25 σ, 28 π, 10 δ", "spin": 3, "S²": 3.75, "highest_filled_level_eV": -2.58, "dipole_D": 3.04, "starts_tried": 24}, {"distance_Å": 0.25, "screening": 0.196, "electrons": "25 σ, 28 π, 10 δ", "spin": 3, "S²": 3.75, "highest_filled_level_eV": -2.02, "dipole_D": 2.52, "spin_in_other_methods": {"Hartree–Fock": 1}, "starts_tried": 16}, {"distance_Å": 0.3, "screening": 0.155, "electrons": "26 σ, 28 π, 9 δ", "spin": 1, "S²": 0.75, "highest_filled_level_eV": -3.31, "dipole_D": 4.83, "starts_tried": 16}, {"distance_Å": 0.35, "screening": 0.126, "electrons": "26 σ, 28 π, 9 δ", "spin": 1, "S²": 0.75, "highest_filled_level_eV": -1.05, "dipole_D": 3.62, "starts_tried": 16}, {"distance_Å": 0.4, "screening": 0.103, "electrons": "27 σ, 28 π, 8 δ", "spin": 1, "S²": 0.76, "highest_filled_level_eV": -2.5, "dipole_D": -0.21, "next_configuration_eV": 0.25, "starts_tried": 9}, {"distance_Å": 0.45, "screening": 0.0847, "electrons": "27 σ, 28 π, 8 δ", "spin": 1, "S²": 0.76, "highest_filled_level_eV": -2.68, "dipole_D": 0.72, "next_configuration_eV": 0.38, "starts_tried": 9}, {"distance_Å": 0.5, "screening": 0.0694, "electrons": "27 σ, 28 π, 8 δ", "spin": 1, "S²": 0.77, "highest_filled_level_eV": -2.95, "dipole_D": 1.56, "next_configuration_eV": 0.74, "starts_tried": 11}, {"distance_Å": 0.6, "screening": 0.0475, "electrons": "27 σ, 28 π, 8 δ", "spin": 1, "S²": 0.75, "highest_filled_level_eV": -3.29, "dipole_D": 1.43, "starts_tried": 13}, {"distance_Å": 0.7, "screening": 0.0337, "electrons": "27 σ, 28 π, 8 δ", "spin": 1, "S²": 0.75, "highest_filled_level_eV": -2.88, "dipole_D": 1.55, "starts_tried": 8}, {"distance_Å": 0.8, "screening": 0.0242, "electrons": "27 σ, 28 π, 8 δ", "spin": 1, "S²": 0.75, "highest_filled_level_eV": -2.58, "dipole_D": 1.29, "starts_tried": 8}, {"distance_Å": 0.9, "screening": 0.017, "electrons": "27 σ, 28 π, 8 δ", "spin": 1, "S²": 0.75, "highest_filled_level_eV": -2.45, "dipole_D": 1.36, "starts_tried": 8}, {"distance_Å": 1.0, "screening": 0.0114, "electrons": "27 σ, 28 π, 8 δ", "spin": 1, "S²": 0.75, "highest_filled_level_eV": -2.4, "dipole_D": 2.33, "starts_tried": 8}, {"distance_Å": 1.1, "screening": 0.00736, "electrons": "27 σ, 28 π, 8 δ", "spin": 1, "S²": 0.75, "highest_filled_level_eV": -2.45, "dipole_D": 2.86, "starts_tried": 8}, {"distance_Å": 1.2, "screening": 0.0045, "electrons": "27 σ, 28 π, 8 δ", "spin": 1, "S²": 0.75, "highest_filled_level_eV": -2.74, "dipole_D": 2.9, "starts_tried": 8}, {"distance_Å": 1.3, "screening": 0.00255, "electrons": "27 σ, 28 π, 8 δ", "spin": 1, "S²": 0.75, "highest_filled_level_eV": -3.06, "dipole_D": 3.33, "starts_tried": 8}, {"distance_Å": 1.4, "screening": 0.00124, "electrons": "27 σ, 28 π, 8 δ", "spin": 1, "S²": 0.75, "highest_filled_level_eV": -3.3, "dipole_D": 3.85, "starts_tried": 8}, {"distance_Å": 1.5, "screening": 0.000366, "electrons": "27 σ, 28 π, 8 δ", "spin": 1, "S²": 0.75, "highest_filled_level_eV": -3.48, "dipole_D": 4.38, "starts_tried": 7}, {"distance_Å": 1.6, "screening": -0.000218, "electrons": "27 σ, 28 π, 8 δ", "spin": 1, "S²": 0.75, "highest_filled_level_eV": -3.64, "dipole_D": 4.95, "starts_tried": 7}, {"distance_Å": 1.8, "screening": -0.000872, "electrons": "27 σ, 28 π, 8 δ", "spin": 1, "S²": 0.76, "highest_filled_level_eV": -3.98, "dipole_D": 6.4, "starts_tried": 8}]}, "convergence_with_the_basis": [{"distance_Å": 0.3, "r²SCAN_eV": {"double_zeta": 2935.9, "triple_zeta": 2913.8, "quadruple_zeta": 2910.1}, "triple_over_quadruple_in_%": 0.1}, {"distance_Å": 0.7, "r²SCAN_eV": {"double_zeta": 280.1, "triple_zeta": 272.0, "quadruple_zeta": 271.3}, "triple_over_quadruple_in_%": 0.2}, {"distance_Å": 1.1, "r²SCAN_eV": {"double_zeta": 39.12, "triple_zeta": 37.76, "quadruple_zeta": 37.59}, "triple_over_quadruple_in_%": 0.5}, {"distance_Å": 1.4, "r²SCAN_eV": {"double_zeta": 5.371, "triple_zeta": 4.993, "quadruple_zeta": 4.928}, "triple_over_quadruple_in_%": 1.3}], "against_VASP": {"about": "How close VASP's PAW files can come. These are other runs than those above: r²SCAN without spin and with Fermi smearing of 0.3 eV, for the pair and its atoms, so that both codes treat spin and occupations alike. The values are free energies. VASP had its PBE-made files, a cubic box of 11 Å and the stated cutoff. Its error is against PySCF with all electrons, and includes those of its frozen cores, its overlapping spheres, its cutoff and its box, and that of PySCF's basis. The box's reached 3.5% in tests with Cs, at 3 eV. VASP's error is given as a percentage only where the all-electron repulsion is over 3 eV. A null is a run that didn't converge or finish, as VASP's may not where its spheres overlap far.", "values": [{"distance_Å": 0.8, "all_electrons_eV": 168.0, "VASP_eV": {"N and Ba_sv at 400 eV": 191.8, "N_h_GW and Ba_sv_GW at 900 eV": 180.3}, "error_in_%": {"N and Ba_sv at 400 eV": 14.2, "N_h_GW and Ba_sv_GW at 900 eV": 7.3}}, {"distance_Å": 0.9, "all_electrons_eV": 103.5, "VASP_eV": {"N and Ba_sv at 400 eV": 127.8, "N_h_GW and Ba_sv_GW at 900 eV": 110.2}, "error_in_%": {"N and Ba_sv at 400 eV": 23.5, "N_h_GW and Ba_sv_GW at 900 eV": 6.4}}, {"distance_Å": 1.0, "all_electrons_eV": 61.49, "VASP_eV": {"N and Ba_sv at 400 eV": 82.92, "N_h_GW and Ba_sv_GW at 900 eV": 64.42}, "error_in_%": {"N and Ba_sv at 400 eV": 34.8, "N_h_GW and Ba_sv_GW at 900 eV": 4.8}}, {"distance_Å": 1.1, "all_electrons_eV": 34.8, "VASP_eV": {"N and Ba_sv at 400 eV": 51.41, "N_h_GW and Ba_sv_GW at 900 eV": 36.06}, "error_in_%": {"N and Ba_sv at 400 eV": 47.7, "N_h_GW and Ba_sv_GW at 900 eV": 3.6}}, {"distance_Å": 1.2, "all_electrons_eV": 18.23, "VASP_eV": {"N and Ba_sv at 400 eV": 30.01, "N_h_GW and Ba_sv_GW at 900 eV": 18.83}, "error_in_%": {"N and Ba_sv at 400 eV": 64.6, "N_h_GW and Ba_sv_GW at 900 eV": 3.3}}, {"distance_Å": 1.3, "all_electrons_eV": 8.137, "VASP_eV": {"N and Ba_sv at 400 eV": 16.03, "N_h_GW and Ba_sv_GW at 900 eV": 8.451}, "error_in_%": {"N and Ba_sv at 400 eV": 97.1, "N_h_GW and Ba_sv_GW at 900 eV": 3.9}}, {"distance_Å": 1.4, "all_electrons_eV": 2.073, "VASP_eV": {"N and Ba_sv at 400 eV": 7.239, "N_h_GW and Ba_sv_GW at 900 eV": 2.248}}, {"distance_Å": 1.5, "all_electrons_eV": -1.528, "VASP_eV": {"N and Ba_sv at 400 eV": 1.866, "N_h_GW and Ba_sv_GW at 900 eV": -1.417}}, {"distance_Å": 1.6, "all_electrons_eV": -3.635, "VASP_eV": {"N and Ba_sv at 400 eV": -1.358, "N_h_GW and Ba_sv_GW at 900 eV": -3.548}}, {"distance_Å": 1.8, "all_electrons_eV": -5.476, "VASP_eV": {"N and Ba_sv at 400 eV": -4.386, "N_h_GW and Ba_sv_GW at 900 eV": -5.394}}, {"distance_Å": 2.0, "all_electrons_eV": -5.872, "VASP_eV": {"N and Ba_sv at 400 eV": -5.296, "N_h_GW and Ba_sv_GW at 900 eV": -5.781}}]}, "notes_on_the_results": {"doubts": ["At 0.3 Å a coupled-cluster amplitude is over 0.25, so one determinant describes the pair poorly, and MP2 and CCSD(T) are less sure there."]}, "run_times": ["a free atom's levels in PySCF, in r²SCAN and then Hartree–Fock, to choose its frozen core, 2 runs (1 atoms): 2 to 6 s each on 16 vCPUs (AMD EPYC).", "all-electron runs of a free atom in PySCF: a search of its configurations in r²SCAN, and then LDA, PBE0, ωB97M-V, Hartree–Fock, MP2 and CCSD(T), 2 runs (1 atoms): 9 to 151 s each on 16 vCPUs (AMD EPYC).", "all-electron runs of the pair at each distance in PySCF: a search of its configurations in r²SCAN, and then LDA, PBE0, ωB97M-V, Hartree–Fock, MP2 and CCSD(T) (2 atoms): 3,691 s on 32 vCPUs (Intel Xeon).", "a search of the pair's configurations, in all-electron Hartree–Fock in PySCF (2 atoms): 365 s on 16 vCPUs (Intel Xeon).", "all-electron r²SCAN single points without spin in PySCF, of the pair and its atoms (2 atoms): 72 s on 16 vCPUs (Intel Xeon)."]}